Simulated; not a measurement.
{"step": "SiClCH3* → CH3* + SiCl*", "face": "NiSi₂(111)", "about": "Part of a network of reactions for the thermal atomic layer deposition of NiSi2 on itself. The slab was cut from the crystal at rev-vdW-DF2's lattice (a = 5.437 Å), and is 10.9 Å thick, with its lowest 50% of atoms held and Si outermost. In rev-vdW-DF2 it had the lowest surface energy of 18 endings of 9 low-index faces that aren't polar, each in its smallest cell, at chemical potentials midway between those of the film's equilibria with its two neighbouring solids. In rev-vdW-DF2's tests of this slab with Cl, CO and an adatom, a finer k-mesh than the energies' moved an energy of adsorption by up to 0.02 eV (2.5%), a wider cell (where the site was the same) by 0.009 eV (1.1%), and more held layers by 0.01 eV (1.2%), where the percentages are of those energies' mean size.", "method": "Plane-wave PAW DFT in our DFT code. rev-vdW-DF2 made the structures and vibrations, from starts that learned potentials proposed, and r²SCAN+rVV10, optB88-vdW and RPBE are single points on those structures. optB88-vdW is close kin to rev-vdW-DF2, so their agreement shows little, and RPBE has no dispersion, so it binds large fragments too weakly. A star marks what is adsorbed. Each fragment is alone in its cell on a clean face, where a film that grows is crowded and rough. Energies are electronic, with no zero-point energy unless they say so. The slab is Ni36Si72, with its lowest 54 atoms held, in a cell of 1.15 nm² by 27.5 Å, with a dipole correction. Its k-mesh is 2×2 shifted for structures and 3×3 shifted for energies, which are extrapolated from a Gaussian smearing of 0.2 eV. Each energy had a search for lower electronic states. rev-vdW-DF2's also tested for a magnet, and the other methods have spin only where it found one. Wavenumbers are with the slab held still, so by the reduced mass the stretch of a bond to one of its atoms is too low, by up to about half where that atom is much the lighter. Reactants and products are each at their lowest found, and apart, from runs that aren't among those timed here. Atoms count as bonded within 1.22 times the sum of their covalent radii plus 0.1 Å, and hollows of different stacking aren't told apart.", "search": "The learned potential PET-MAD began 18 scans and 40 guesses with the bonds half made, and refined the lowest, which it also tried at 24 other places. Another learned potential climbed from 32 copies of the lowest tops. DFT tried 1 of the lowest paths, and a lower one may exist. Moves between sites and conformers are taken to be faster than the step. One calculator jumped between all these structures, which is the likely cause of any warning on its trajectory's energy.", "known_errors": ["Against 15 barriers of small molecules on Ru, Rh, Ir and NiAl, derived from measurements (three are those of functionals that match molecular beams, one of them RPBE), the mean absolute error was 0.41 eV (46% of the mean size) in rev-vdW-DF2, 0.50 (55%) in r²SCAN+rVV10, 0.35 (39%) in optB88-vdW and 0.16 (18%) in RPBE. On average rev-vdW-DF2 put the 7 from the gas 0.56 eV (77%) too low, the 5 splittings on the surface 0.29 eV (31%) too low and the 3 recombinations 0.28 eV (22%) too high. In rev-vdW-DF2, 29 differences between them of over 0.2 eV (0.87 on average) were 58% off, and 86% had the right sign. So rev-vdW-DF2 missed our pass mark (0.2 eV and 25%, with differences under 50% off and 85% right in sign). RPBE met it. Trends between faces are barely tested. No measured case had a halogen, a precursor or a large ligand, or was on Mo or a silicide.", "A random 162 steps were searched again on PET-MAD alone, about three times as hard and from another seed. In rev-vdW-DF2 its top was over 0.1 eV lower (about 14% of a typical barrier) in 24, and that much higher in 11. Only 10 of the lower ones were converged saddles that lead to the products, and those were at most 0.5 eV lower.", "As a test of the program alone, VASP made r²SCAN+rVV10 single points on the same structures for 1099 steps of smaller fragments without spin. Its barriers differed from our DFT code's by a mean 0.004 eV (0.6% of their mean size), and by at most 0.03."], "outcome": "The top is a saddle that was converged on DFT's forces, with a negative curvature along its mode. DFT relaxations from its two sides gave the structures before and after it. Those could stop at 0.05 eV/Å, so either may be a shelf and no true minimum.", "top_above_the_reactants_eV": {"rev-vdW-DF2": 1.3, "r²SCAN+rVV10": 1.31, "optB88-vdW": 1.37, "RPBE": 1.35, "range": "0.07 eV, 5% of their mean size (0.07 eV without RPBE)"}, "reaction_energy_eV": {"rev-vdW-DF2": -0.17, "r²SCAN+rVV10": -0.23, "optB88-vdW": -0.16, "RPBE": -0.15, "range": "0.08 eV, 45% of their mean size (0.07 eV without RPBE)", "signs": "agree"}, "rates": {"about": "By transition-state theory, at kT/h over the highest in free energy of the top and the two sides, with no tunnelling, diffusion or count of equivalent paths. Where two fragments meet, a constant is per site, and is to be multiplied by both coverages. The adsorbate's atoms vibrate harmonically on a rigid slab, with imaginary modes and those under 50 cm⁻¹ raised to that, which understates the entropy of what is loosely bound.", "°C": [200, 300, 400], "forward": {"rev-vdW-DF2_zero_point_change_to_the_top_eV": -0.05, "rev-vdW-DF2_prefactor_over_the_top_at_300_°C_per_s": "1.7e+12", "log10_rate_constant_per_s": {"rev-vdW-DF2": [-1.1, 1.3, 2.9], "r²SCAN+rVV10": [-1.2, 1.1, 2.8], "optB88-vdW": [-1.8, 0.7, 2.4], "RPBE": [-1.6, 0.9, 2.6], "range": [0.7, 0.6, 0.5], "range_without_RPBE": [0.7, 0.6, 0.5]}}, "backward": {"rev-vdW-DF2_zero_point_change_to_the_top_eV": -0.04, "rev-vdW-DF2_prefactor_over_the_top_at_300_°C_per_s": "2.2e+12", "log10_rate_constant_per_s": {"rev-vdW-DF2": [-2.9, -0.2, 1.7], "r²SCAN+rVV10": [-3.7, -0.9, 1.1], "optB88-vdW": [-3.5, -0.7, 1.2], "RPBE": [-3.2, -0.5, 1.4], "range": [0.8, 0.7, 0.6], "range_without_RPBE": [0.8, 0.7, 0.6]}}}, "in_rev-vdW-DF2": {"apart": {"SiClCH3*": "Si to 1 Ni and 2 Si", "CH3*": "C to 1 Si", "SiCl*": "Si to 1 Ni and 2 Si"}, "along_the_path": {"before": {"eV_against_the_top_on_the_structures_mesh": -1.29, "parting_C1–Si5_Å": 1.88, "bonded": "Si to 1 Ni and 2 Si"}, "top": {"eV_against_the_top_on_the_structures_mesh": 0.0, "parting_C1–Si5_Å": 2.22, "bonded": "C to 1 Si; Si to 1 Ni and 3 Si"}, "after": {"eV_against_the_top_on_the_structures_mesh": -1.24, "parting_C1–Si5_Å": 3.96, "bonded": "C to 1 Si; Si to 1 Ni and 2 Si"}}, "at_the_top": {"bonds_to_the_slab_Å": {"C1–Si(s)": [2.17], "Si5–Ni(s)": [2.36], "Si5–Si(s)": [2.42, 2.42, 2.79]}, "own_bonds_Å": {"C1–H2": 1.11, "C1–H3": 1.1, "C1–H4": 1.1, "C1–Si5": 2.22, "Si5–Cl6": 2.12}, "bader_charge_e": -0.23, "bader_charges_e": {"C1": -0.73, "H2": 0.08, "H3": 0.07, "H4": 0.07, "Si5": 1.01, "Cl6": -0.71}, "work_function_eV": {"clean": 4.74, "with_it": 4.65}, "d_band_centre_of_the_bonded_atoms_when_clean_eV": -2.67, "largest_move_of_a_slab_atom_Å": 0.26, "wavenumbers_cm-1": "313i 65 88 103 128 192 227 249 350 475 566 671 1197 1355 1363 2879 2944 3022", "structure_Å": "C1 0.00 0.00 2.13; H2 0.96 -0.56 2.07; H3 -0.65 -0.68 2.71; H4 0.27 0.90 2.71; Si5 -1.81 1.04 1.37; Cl6 -2.49 1.44 3.33; Si(s) 0.29 -0.17 -0.01; Ni(s) -1.54 0.89 -0.98; Si(s) -3.46 -0.20 0.10; Si(s) -1.56 3.09 0.10"}}, "run_times": ["a search for a fragment's poses with the learned potential PET-MAD (114 atoms): 732 s on 16 vCPUs (Intel Xeon).", "a search for a step's saddles with the learned potential PET-MAD (114 atoms): 813 s on 16 vCPUs (Intel Xeon).", "rev-vdW-DF2 search for a saddle and its ends in our DFT code, with the learned potential PET-MAD choosing the steps (114 atoms): 854 s on 16 vCPUs (Intel Xeon).", "rev-vdW-DF2 relaxation of a slab in our DFT code (108 atoms): 33 s on 16 vCPUs (AMD EPYC).", "rev-vdW-DF2 single point on a slab in our DFT code, with a search for lower electronic states, 3 runs (108 to 114 atoms): 26 to 331 s each on 16 vCPUs (AMD EPYC).", "r²SCAN+rVV10 single point on a slab in our DFT code, with a search for lower electronic states, 2 runs (108 to 114 atoms): 128 to 181 s each on 16 vCPUs (AMD EPYC).", "optB88-vdW single point on a slab in our DFT code, with a search for lower electronic states, 2 runs (108 to 114 atoms): 47 to 62 s each on 16 vCPUs (AMD EPYC).", "RPBE single point on a slab in our DFT code, with a search for lower electronic states, 2 runs (108 to 114 atoms): 45 to 113 s each on 16 vCPUs (AMD EPYC, Intel Xeon).", "searches for saddles and their ends with a learned potential, and not DFT (114 atoms): 17 s on one shared H100.", "rev-vdW-DF2 force constants of an adsorbate by finite differences in our DFT code (114 atoms): 562 s on 16 vCPUs (AMD EPYC)."]}